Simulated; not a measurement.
{"formula": "SnF4", "space_group": "I4/mmm", "property": "point defect", "of": {"defect": "Ta on Sn's site"}, "method": {"name": "r²SCAN+rVV10 supercell at one k-point, searched from several starting structures in PBEsol, corrected for its size, and set against HSE06's band edges", "program": "VASP 6.6.1, with our DFT code for the band edges and the permittivity, and pydefect 0.10.1 for the correction", "known_error": "Twenty donors' levels were 0.15 eV from measured ones on average, but the seven deeper than 0.1 eV were 0.4 off and the worst 1.4; formation energies were 0.5 eV off for Schottky and Frenkel pairs, nearly all in halides, and a like calculation of neutral oxygen vacancies was 0.8 eV off."}, "notes": ["Charges from +1 to −1 were calculated, in a supercell of 80 atoms whose images lie 11.2 Å apart. There, at one mean-value k-point, away from Γ, VASP relaxed eight defect structures with PBEsol, and then, with r²SCAN+rVV10, the best at each charge that the defect held. A relaxation stops, often at its first step in the second functional, once it is predicted to gain under 4 meV more in the first or 8 meV in the second, and that gain is counted. One that runs out of steps may have up to 50 meV left. The size correction (after Kumagai and Oba) uses a static permittivity of 4.0 to 10.5 by axis.", "Only the nearest neighbours are listed, so longer bonds may be left out.", "The remaining notes are on the crystal's structure and ground state.", "The gap of a halide in r²SCAN+rVV10 is typically 25 to 35% too narrow, by our tests."], "caution": "Some of these results are doubtful; see the notes after them.", "structure": {"cell": {"a": 4.062, "c": 7.67}, "sites": [["Sn", "2a", 0, 0, 0], ["F", "4c", 0, 0.5, 0], ["F", "4e", 0, 0, 0.2462]], "relaxed_in": "r²SCAN+rVV10", "starting_structure": "a measured one from the Crystallography Open Database"}, "values": {"stable_charges": null, "transition_levels": null, "formation_energy_with_fermi_level_at_valence_band_top_eV": null, "formation_energy_with_fermi_level_in_mid_gap_eV": null}, "ground_state": {"method": "r²SCAN+rVV10", "program": "our DFT code", "energy_above_hull_meV_per_atom": 0, "magnetic_order": "none"}, "notes_on_the_results": {"notes": ["The band edges are HSE06's, by our DFT code, 5.7 eV apart. Aligned by the mean electrostatic potential, HSE06's valence-band top lies 1.13 eV below r²SCAN+rVV10's, and its conduction-band bottom 0.36 eV above r²SCAN+rVV10's, whose gap is 4.18 eV with the supercell's settings. These values leave out spin–orbit coupling, which hardly changes the ground state's gap. Unless it is said below, a deep level stays put while those edges move, so its depth changes by that edge's shift.", "The defect's levels aren't settled, since at a charge of −1 a run didn't finish or didn't settle.", "The study goes on without counting those runs of the defect, so none of the numbers below is settled. That leaves no calculated state at a charge of −1, though one there may be stable. It may lie far lower, so any formation energy below may be far too high, and any charge beyond those that were calculated is a guess. As the Fermi level rises through the gap, the defect's charge goes from +1 to 0. (+1/0) lies 4.37 eV above the valence-band top and 1.30 eV below the conduction-band bottom: its electron traps itself on a single Ta (one with 6 F neighbours). That comes from the closed shell's own orbital, counted from the band edge, which avoids the self-interaction that spreads such a carrier. This level moves with that edge, so HSE06's shift is no part of its depth.", "At a charge of +1, it has 6 F at 1.85 to 1.95 Å, where Sn had 6 F at 1.89 to 2.03 Å. At a charge of 0 the defect has the trapped electron. 85% of its orbital is on one Ta. The Ta's 6 bonds to F, of 1.85 to 1.95 Å, lengthen by between 0.03 and 0.10 Å.", "Formation energy, not settled: −0.79 eV with the Fermi level in mid-gap (−3.62 eV at the valence-band top and 0.75 eV at the conduction-band bottom), under the conditions of growth that favour the defect most, with chemical potentials, counted from the elements at 0 K, of −6.98 eV for Ta and −2.21 eV for Sn, in equilibrium with solid SnF₃ (structure by analogy) and solid TaF₅ from the Materials Project. Where the energy is below zero, the defect would form until it had moved the Fermi level.", "At a charge of 0 the defect can capture a hole from the valence-band top, which frees 4.37 eV. Its luminescence isn't settled, since its levels aren't, so these numbers are only for information. The atoms then move, by 1.6 amu^½ Å in mass-weighted distance, and give 1.40 eV to phonons, so the emission peaks at 2.97 eV. Of that relaxation, 0.58 eV is the correction for the cell's size, mostly for the ions' polarisation beyond it. The motion and its forces are only those within the cell. By the forces that set off that motion, the phonons' mean energy is 74 meV, and so the Huang–Rhys factor is 19. That makes the band 0.76 eV wide at half its height in the cold, and 0.80 eV at 300 K. The two states' parabolas cross 1.6 eV up, which is the classical barrier to capture without light. Any error in HSE06's gap passes into these energies.", "At a charge of −1 at least one starting structure didn't settle, or rearranged the whole cell, and is left out. Where Ta has a partly filled d or f shell, its levels are less sure, since r²SCAN misplaces such a shell. At a charge of −1 the extra electrons spread widely from each of the search's usual starting structures that settled in PBEsol, whose conduction band lies too low. So three distorted starting structures were relaxed again at a k-point where that band lies 0.51 eV higher. None gave a settled structure with those electrons localised in the gap. A DX centre isn't ruled out.", "The remaining notes are on the crystal's structure and ground state.", "Learned potentials relaxed some other structures of this formula and put them higher, and DFT didn't calculate them, so one may still be lower."]}, "run_times": {"this_property": ["Our DFT code, r²SCAN single point, 2 runs (5 atoms): 4 s (128 k-points) and 6 s (600 k-points) on 4 vCPUs (AMD EPYC).", "Our DFT code, r²SCAN single point with band energies, 3 runs (5 atoms): from 4 s (7×7×7 k-mesh, bands at 4 k-points) to 7 s (128 k-points, bands at 90 k-points) on 4 vCPUs (AMD EPYC), summing to 16 s.", "Our DFT code, HSE06 single point with band energies (5 atoms, 75 k-points, bands at 1 k-point): 8 s on 16 vCPUs (AMD EPYC).", "Our DFT code, r²SCAN DFPT Γ-point phonons, permittivity and Born charges with their ground state (5 atoms, 128 k-points, further k-points of its own for the field's response): 15 s on 4 vCPUs (AMD EPYC).", "pydefect, finite-size charge corrections, 11 runs: 2 to 3 s each on 4 vCPUs (AMD EPYC), summing to 32 s.", "Its runs, timed or not, include those on the perfect crystal, and any on an element, but not those behind its hull of competing phases."]}}